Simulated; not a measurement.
{"formula": "Sc4NiCu2Ga", "space_group": "R-3m", "property": "relaxed structure and formation energy", "method": {"name": "r²SCAN", "program": "dft", "known_error": "On alloys and other crystals with few anions or none in our tests, it missed measured formation enthalpies by 0.05 eV per atom and volumes by 1.5% on average. Its competing phases and elements may have used any of our builds. Put on one zero, their energies agreed within 0.13 meV per atom in nine of ten, but about one magnetic run in fifty ended in another state."}, "notes": ["A learned potential took the relaxation's first steps, and DFT finished it. No distortion of lower symmetry was looked for, except any that an order of spins or orbitals brings, so the crystal may be unstable against one.", "The hull is built from a list of measured and predicted phases of these elements, in the same method. Most of those were relaxed by a learned potential and then loosely by DFT, which in a few left the potential's cell as it was.", "In our tests the cohesive energies of 22 transition metals missed by 0.4 eV per atom on average, and a compound carries its elements' errors in proportion.", "The states at the Fermi level are averaged over about 0.1 eV.", "A label such as Sc1 counts that element's sites, in the structure's order.", "The formation energy is relative to hcp Sc (ferromagnetic in r²SCAN, unlike the real metal; the moments lower that metal by about 40 meV per Sc atom), ferromagnetic fcc Ni, fcc Cu and α-Ga.", "Our list of phases has no other structure of this formula, so none was compared."], "values": {"formation_energy_eV_per_atom": -0.431, "energy_above_hull_meV_per_atom": 5, "cohesive_energy_eV_per_atom": 4.35, "band_gap_eV": 0.0, "states_at_fermi_level_per_eV_per_atom": 0.71, "unenhanced_sommerfeld_coefficient_mJ_per_K2_per_mol_of_atoms": 1.67, "density_g_per_cm3": 5.3, "volume_Å3_per_atom": 17.04, "magnetic_order": "none", "dimensions_of_bonding": 3, "is_polar": false, "nearest_neighbours_Å": {"Sc–Ni": 2.69, "Sc–Cu": 2.75, "Sc–Ga": 2.85}, "neighbours": {"Sc1": "1 Ni at 2.69 Å, 4 Cu (3 at 2.75 and 1 at 2.85 Å), 3 Ga at 2.85 Å and 6 Sc (3 at 3.23 and 3 at 3.38 Å)", "Sc2": "3 Ni at 2.78 Å, 4 Cu (1 at 2.78 and 3 at 2.87 Å), 1 Ga at 2.90 Å and 6 Sc (3 at 3.14 and 3 at 3.23 Å)", "Ni": "8 Sc (2 at 2.69 and 6 at 2.78 Å) [cube]", "Cu": "8 Sc at 2.75 to 2.87 Å and 3 Ga at 3.20 Å", "Ga": "8 Sc (6 at 2.85 and 2 at 2.90 Å) and 6 Cu at 3.20 Å"}, "shortest_distances_of_other_pairs_Å": {"Ni–Cu": 3.28}, "lowest_mixture_of_other_formulas": [{"formula": "ScCu", "space_group": "Pm-3m", "share_of_atoms": 0.458, "formation_energy_eV_per_atom": -0.27, "structure_is_from": "the Materials Project"}, {"formula": "Sc3Ga2", "space_group": "I4/mcm", "share_of_atoms": 0.208, "formation_energy_eV_per_atom": -0.643, "structure_is_from": "the Materials Project"}, {"formula": "Sc2Ni2Ga", "space_group": "Immm", "share_of_atoms": 0.208, "formation_energy_eV_per_atom": -0.615, "structure_is_by_analogy": true}, {"formula": "Sc3Ni2Cu", "space_group": "P4/mmm", "share_of_atoms": 0.125, "formation_energy_eV_per_atom": -0.402, "structure_is_from": "Alexandria"}], "energy_above_that_mixture_meV_per_atom": 5}, "structure": {"cell": {"a": 4.588, "c": 22.429}, "sites": [["Sc", "6c", 0, 0, 0.1199], ["Sc", "6c", 0, 0, 0.3708], ["Ni", "3a", 0, 0, 0], ["Cu", "6c", 0, 0, 0.2468], ["Ga", "3b", 0, 0, 0.5]], "relaxed_in": "r²SCAN", "before_relaxation": {"source": "a calculated one from the Alexandria database", "space_group": "R-3m", "cell": {"a": 4.618, "c": 22.584}, "sites": [["Sc", "6c", 0, 0, 0.1198], ["Sc", "6c", 0, 0, 0.3708], ["Ni", "3a", 0, 0, 0], ["Cu", "6c", 0, 0, 0.2458], ["Ga", "3b", 0, 0, 0.5]]}}, "notes_on_the_results": {"notes": ["The relaxed crystal is itself among the listed phases, one from Alexandria.", "No lower state came from starting with parallel or opposed spins."]}, "run_times": {"relaxation_and_ground_state": ["The learned potential PET-OMat, first guess at the structure, which DFT may not use (8 atoms): 11 s on 4 vCPUs (AMD EPYC).", "r²SCAN single point, 16 runs: from 7 s (8 atoms, 256 k-points, light settings) to 35 s (16 atoms, 128 k-points, spin-polarised, light settings) on 4 vCPUs (AMD EPYC), summing to 4.8 min.", "r²SCAN relaxation (8 atoms, 256 k-points, 5 steps): 15 s on 4 vCPUs (AMD EPYC).", "r²SCAN single point with band energies (8 atoms, 392 k-points, bands at 154 k-points): 23 s on 4 vCPUs (AMD EPYC).", "Together these used 23 vCPU-minutes."]}}